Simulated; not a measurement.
{"formula": "V3O7", "space_group": "C2/c", "property": "vacancy", "of": {"defect": "O vacancy", "site": ["O", "8f", 0.1019, 0.2442, 0.5906], "charge": 0}, "method": {"name": "r²SCAN+U (U = 1 eV on V) supercell, relaxed in a fixed cell", "program": "dft", "known_error": ""}, "notes": ["It is in a ferromagnetic supercell of 180 atoms that repeats every 11.0 Å.", "With a U, the energy of elemental O has a shift that is fitted to measured formation enthalpies.", "In the compound the chemical potential of O is at most its element's, and wherever it is lower, the vacancy costs less by as much.", "Only the neutral defect was calculated, though in a crystal with a gap a charged one may cost less.", "An element's sites are numbered in the order in which the structure lists them.", "The remaining notes are on the crystal's structure and ground state.", "r²SCAN+U can choose the wrong magnetic order, or give one to a crystal that really has none.", "A U can give moments to a compound with one d electron that really has none, as it does the metal SrVO₃, and VO₂, whose ions really pair."], "caution": "The crystal's structure or ground state is in some doubt; see the notes after the results.", "structure": {"cell": {"a": 22.075, "b": 3.654, "c": 18.294, "beta": 95.71}, "sites": [["V", "4e", 0, 0.1915, 0.25], ["V", "8f", 0.0315, 0.2514, 0.4445], ["V", "8f", 0.1614, 0.2544, 0.2542], ["V", "8f", 0.1702, 0.2454, 0.6241], ["V", "8f", 0.195, 0.186, 0.4404], ["O", "4e", 0, 0.7455, 0.25], ["O", "8f", 0.0026, 0.2481, 0.1405], ["O", "8f", 0.0238, 0.2501, 0.9744], ["O", "8f", 0.0891, 0.251, 0.2668], ["O", "8f", 0.1019, 0.2442, 0.5906], ["O", "8f", 0.1058, 0.2461, 0.4362], ["O", "8f", 0.1722, 0.2467, 0.7311], ["O", "8f", 0.183, 0.2536, 0.1529], ["O", "8f", 0.1929, 0.2603, 0.9396], ["O", "8f", 0.204, 0.2517, 0.3349], ["O", "8f", 0.2137, 0.2528, 0.5483]], "relaxed_in": "r²SCAN+U (U = 1 eV on V)", "starting_structure": "a calculated one from the Materials Project"}, "values": {"formation_energy_with_its_atom_put_in_its_element_eV": 2.22, "element_as": "O₂'s fitted energy", "change_of_net_moment_muB": 2.0}, "ground_state": {"method": "r²SCAN+U", "program": "dft", "energy_above_hull_meV_per_atom": 1, "magnetic_order": "ferromagnetic", "kind_of_order_is_decided_in_this_method": false}, "notes_on_the_results": {"notes": ["Of the sites that DFT relaxed, the cheapest is O5.", "Relaxing moves the nearest atom, V, by 0.92 Å outwards. The distances that shorten by 0.4 Å or more, to under 3.6 Å, are 1 O–V from 2.80 to 1.74 Å, 1 V–V from 3.32 to 2.80 Å, 1 V–V from 4.14 to 3.35 Å and 2 O–V from 3.81 to 3.35 Å.", "The crystal's gap in r²SCAN+U is 0.84 eV, and the vacancy leaves no level deep in it, and no free electrons or holes. Its filled levels lie up to about 0.2 eV above the valence band, so any electrons that it frees lie there or lower.", "Taken as a simple anion's, the vacancy frees two electrons. A U can hold them on single atoms, so relaxations were started with them on chosen atoms, and with none chosen. In the lowest, they go mainly to 1 V at 1.6 Å and 1 V at 5.7 Å from the empty site. The moment within those atoms' spheres is 0.7 to 0.8 μB, against 0.0 in the crystal. Of the three starts, two ended in that state. The start with none chosen ended with them on 1 V at 1.6 Å and 1 V at 5.7 Å, 0.04 eV higher. Other placements may be lower.", "A learned potential (PET-OMat) gave DFT its first guesses. It also pushed the atoms around this vacancy to look for other minima, and the lowest that it reached in that way led DFT to the form that counts. Such a search can miss a still lower one. Also relaxed: O5 from its first guess, 0.04 eV higher (its largest move is V's 0.78 Å and its shortest new contact is O–V at 1.82 Å); O1, 0.22 eV higher (its largest move is V's 0.39 Å, its shortest new contact is O–V at 1.62 Å and its highest filled level lies about 0.5 eV above the valence band); O9, 0.34 eV higher (its largest move is V's 0.41 Å and its highest filled level lies about 0.6 eV above the valence band); O2, 0.43 eV higher; O6, 0.90 eV higher. O11 doesn't count, since on relaxing a neighbour moves into the vacancy. Further sites were relaxed only with that potential, which puts O3, O7 and O8 higher, though it can misrank them, but can't rule out O4 and O10.", "The remaining notes are on the crystal's structure and ground state.", "The magnetic order is undecided, since the lowest states are too close to rank with confidence.", "The gap depends on the order: in r²SCAN+U and on the same k-points, another state, with opposed spins and no net moment, has a gap that is 0.07 eV wider."]}, "run_times": {"this_property": ["Choice of a supercell: 1 s on 16 vCPUs (AMD EPYC).", "The learned potential PET-OMat, relaxations of a supercell with a vacancy (179 atoms, 11 defect positions): 20 min on 16 vCPUs (AMD EPYC).", "r²SCAN+U relaxation in a fixed cell, 27 runs (9 k-points, spin-polarised): from 11 min (179 atoms, 7 steps) to 64 min (179 atoms, 19 steps) on 16 vCPUs, summing to 12 h.", "r²SCAN+U single point, 6 runs (spin-polarised): from 70 s (60 atoms, 27 k-points) to 15 min (179 atoms, 24 k-points) on 16 vCPUs (AMD EPYC), summing to 60 min.", "Together these used 217 vCPU-hours.", "Its runs, timed or not, include those on the perfect crystal, but not any shared ones behind its element's energy."]}}